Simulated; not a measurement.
{"formula": "Ru2GaGe", "space_group": "P4/mmm", "property": "orbital make-up of the electronic states", "method": {"name": "r²SCAN, with Löwdin's projections of the states", "program": "our DFT code", "known_error": "In our tests on 61 crystals, our DFT code and VASP agreed within 0.05 eV on a centre and 1 point on a share nine times in ten, but another choice of orbitals often changes a share by 10 to 60% of itself, and typically moves a centre by 0.1 eV, or by 0.3 for an early metal's d and 0.7 for a metal's p."}, "notes": ["Our DFT code projects the states on free atoms' orbitals, made orthogonal by Löwdin's method, and our own script averages over energy, so counts and shares are approximate.", "A shell's centre is the mean energy of the middle 80% of its filled states, over all its element's atoms, and its marks are the means around their 10% and 90% points. Its count includes its share of the bonds, so a formally empty shell has one too.", "Energies are from the Fermi level, and states are counted down to −12 eV, or −17 for Ga 4s, Ga 4p, Ge 4s and Ge 4p. A shell may have gaps between its marks, so its centre is a mean and needn't be a level. Weight in a distant band can pull a mark far out, and the centre too.", "Densities of states are of both spins, and are converged to about 5%, except beside narrow peaks and in dips. Those at the Fermi level are averaged over about 0.1 eV, so beside a steep edge they take in its tail.", "The rest of the states lies in shells that aren't named, such as most elements' outer s, or in no orbital, as between the atoms. Most metals' empty p shells aren't projected on, so their neighbours' counts and shares take in part of that weight."], "caution": "The crystal's structure or ground state is in some doubt; see the notes after the results.", "structure": {"cell": {"a": 4.242, "c": 2.999}, "sites": [["Ru", "2e", 0, 0.5, 0.5], ["Ga", "1a", 0, 0, 0], ["Ge", "1c", 0.5, 0.5, 0]], "relaxed_in": "r²SCAN", "starting_structure": "a calculated one from the Open Quantum Materials Database"}, "values": {"filled_shells": {"Ru 4d": {"electrons_per_atom": 7.5, "centre_eV": -2.29, "lower_mark_eV": -5.5, "upper_mark_eV": -0.5}, "Ga 4s": {"electrons_per_atom": 1.0, "centre_eV": -7.61, "lower_mark_eV": -9.6, "upper_mark_eV": -3.6}, "Ga 4p": {"electrons_per_atom": 2.0, "centre_eV": -4.26, "lower_mark_eV": -9.2, "upper_mark_eV": -1.2}, "Ge 4s": {"electrons_per_atom": 1.2, "centre_eV": -9.8, "lower_mark_eV": -11.5, "upper_mark_eV": -5.6}, "Ge 4p": {"electrons_per_atom": 2.5, "centre_eV": -4.56, "lower_mark_eV": -8.0, "upper_mark_eV": -1.6}}, "states_at_the_fermi_level_per_eV_per_atom": 0.47, "mean_states_per_eV_per_atom_in_ranges_from_the_fermi_level": {"−1.5 to 0 eV": 1.04, "−0.3 to 0 eV": 0.76, "0 to 0.3 eV": 0.3, "0 to 1.5 eV": 0.23}, "shares_at_the_fermi_level_percent": {"Ru 4d": 81, "Ge 4p": 6, "Ga 4p": 5, "Ga 4s": 2, "Ge 4s": 2, "the rest": 4}, "states_at_the_fermi_level_per_eV_per_atom_of_its_element": {"Ru 4d": 0.75, "Ga 4s": 0.042, "Ga 4p": 0.093, "Ge 4s": 0.038, "Ge 4p": 0.1}}, "ground_state": {"method": "r²SCAN", "program": "our DFT code", "energy_above_hull_meV_per_atom": 8, "magnetic_order": "none"}, "notes_on_the_results": {"notes": ["Within 1.5 eV of the Fermi level the density of states, per eV and atom and averaged over about 0.1 eV, is highest (1.42) at −0.85 eV. It stays above half of that from −2.48 to −0.08 eV, which reaches beyond those 1.5 eV. Within 1.5 eV of the Fermi level it is lowest (0.13) at +1.05 eV.", "The remaining notes are on the crystal's structure and ground state.", "Another structure of this formula, one from the Materials Project in space group Fm-3m, lies 7 meV per atom below the crystal."]}, "run_times": {"this_property": ["Our DFT code, r²SCAN single point with density of states (4 atoms, 972 k-points, 5,632-point k-mesh for the density of states): 33 s on 4 vCPUs (Intel Xeon)."]}}